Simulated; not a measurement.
{"formula": "Bi10Mo3O24", "space_group": "C2", "property": "point defect", "of": {"defect": "Sn on Bi's site", "site": ["Bi", "4c", 0.2397, 0.4764, 0.8126]}, "method": {"name": "r²SCAN supercell at one k-point, searched from several starting structures in PBEsol, relaxed in VASP, given its energies by single points in our DFT code, corrected for its size, and set against HSE06's band edges", "program": "VASP 6.6.1 for the supercells' structures, with our DFT code for their energies, our DFT code for the band edges and the permittivity, and pydefect 0.10.1 for the correction", "known_error": "Twenty donors' levels were 0.15 eV from measured ones on average, but the seven deeper than 0.1 eV were 0.4 off and the worst 1.4; formation energies were 0.5 eV off for Schottky and Frenkel pairs, nearly all in halides, and a like calculation of neutral oxygen vacancies was 0.8 eV off. All those tests but the oxygen vacancies' had VASP's energies for the supercells, and not our DFT code's. The cells weren't relaxed again in our DFT code, which would usually change the energies only slightly. A capture's relaxation and emission peak are more sensitive to that."}, "notes": ["Charges from +1 to −1 were calculated, in a supercell of 74 atoms whose images lie 10.4 Å apart. There, at one mean-value k-point, away from Γ, VASP relaxed eleven defect structures with PBEsol, and then, with r²SCAN, the best at each charge that the defect held. A relaxation stops, often at its first step in the second functional, once it is predicted to gain under 4 meV more in the first or 8 meV in the second, and that gain is counted. One that runs out of steps may have up to 50 meV left. The size correction (after Kumagai and Oba) uses a static permittivity of 24 to 39 by axis. Of three sites it is on the one that is lowest at a charge of −1, by 0.60 and 0.68 eV in PBEsol. Its other charges were started only there, and on another site its levels may differ. Of the five sites that Bi has, only three were calculated.", "Only the nearest neighbours are listed, so longer bonds may be left out. In such a compound of Bi and Mo, HSE06's gap may be too wide as well as too narrow, and the levels' depths err with it. The edges' error also passes into the formation energies of charged states, and of those with a shallow or localised carrier.", "The remaining notes are on the crystal's structure and ground state.", "With spin–orbit coupling a gap in r²SCAN is usually too narrow, so it needn't be nearer the real one than the gap without."], "caution": "The crystal's structure or ground state is in some doubt; see the notes after the results.", "structure": {"cell": {"a": 23.734, "b": 5.658, "c": 8.729, "beta": 95.89}, "sites": [["Bi", "4c", 0.0367, 0.0003, 0.324], ["Bi", "4c", 0.0759, 0.5, 0.5907], ["Bi", "4c", 0.1483, 0.4789, 0.2475], ["Bi", "4c", 0.1929, 0.9182, 0.5458], ["Bi", "4c", 0.2397, 0.4764, 0.8126], ["Mo", "2a", 0, 0.5169, 0], ["Mo", "4c", 0.1265, 0.9575, 0.9251], ["O", "2b", 0, 0.2047, 0.5], ["O", "2b", 0, 0.7186, 0.5], ["O", "4c", 0.0102, 0.3472, 0.8353], ["O", "4c", 0.06, 0.6987, 0.0512], ["O", "4c", 0.0757, 0.892, 0.7666], ["O", "4c", 0.1029, 0.2669, 0.405], ["O", "4c", 0.1086, 0.1364, 0.0813], ["O", "4c", 0.1084, 0.7557, 0.4247], ["O", "4c", 0.171, 0.7153, 0.9892], ["O", "4c", 0.1757, 0.1386, 0.8372], ["O", "4c", 0.1757, 0.5725, 0.6438], ["O", "4c", 0.222, 0.7493, 0.3478], ["O", "4c", 0.2231, 0.2642, 0.313]], "relaxed_in": "r²SCAN", "starting_structure": "a calculated one from the Materials Project"}, "values": {"host_band_gap_eV": 3.82, "stable_charges": [1, -1], "transition_levels": [{"charges": "+1/-1", "above_valence_band_eV": 2.17, "below_conduction_band_eV": 1.65}], "formation_energy_with_fermi_level_at_valence_band_top_eV": {"+1": -0.81, "0": 1.82, "-1": 3.52}, "formation_energy_with_fermi_level_in_mid_gap_eV": 1.09, "growth_for_these_energies": {"favours_the_defect": "most", "chemical_potentials_from_elements_at_0_K_eV": {"Sn": -1.34, "Bi": 0.0}, "in_equilibrium_with": ["elemental Bi", "solid Bi₂MoO₆ from the Materials Project", "solid Bi₂Sn₂O₇ from OQMD"]}, "capture_of_a_carrier": {"charge_before": 0, "captures": "electron", "zero_phonon_line_eV": 2.12, "relaxation_energy_eV": 1.11, "mean_phonon_energy_meV": 46, "huang_rhys_factor": 24.3, "classical_barrier_to_nonradiative_capture_eV": 0.23, "emission_peak_if_radiative_eV": 1.01, "emission_width_at_300_K_eV": 0.63}}, "ground_state": {"method": "r²SCAN", "program": "our DFT code", "energy_above_hull_meV_per_atom": 0, "magnetic_order": "none"}, "notes_on_the_results": {"notes": ["Aligned by the mean electrostatic potential, HSE06's valence-band top lies 0.49 eV below r²SCAN's, and its conduction-band bottom 0.30 eV above r²SCAN's, whose gap is 3.03 eV with the supercell's settings. These values leave out spin–orbit coupling, which narrows the ground state's gap by 0.12 eV. Unless it is said below, a deep level stays put while those edges move, so its depth changes by that edge's shift.", "The formation energies and levels are from single points in our DFT code with r²SCAN, at the same k-point, on the structures that VASP relaxed: the perfect cell's and the defect's at charges of +1, 0 and −1. The elements' energies are our DFT code's too, as the chemical potentials are. The structures, the spins, the orbitals that decide which states count and the relaxation that follows a capture are VASP's. So are r²SCAN's own gap and band edges above, and the energy by which the perfect crystal traps a carrier, which therefore compares only roughly with the energies here.", "The level (+1/−1) takes more than one electron at once (negative U), and there the charge 0 lies 0.47 eV higher.", "At a charge of −1, it has 4 O at 2.06 to 2.58 Å, where Bi had 4 O at 2.08 to 2.46 Å. At a charge of +1, it has 6 O at 2.02 to 2.18 Å, where Bi had 4 O at 2.08 to 2.46 Å, and one O atom has moved 0.9 Å towards the defect's site.", "At a charge of 0 the defect can capture an electron from the conduction-band bottom, which frees 2.12 eV. The atoms then move, by 5.5 amu^½ Å in mass-weighted distance, and give 1.11 eV to phonons, so the emission peaks at 1.01 eV. Of that relaxation, 0.28 eV is the correction for the cell's size, mostly for the ions' polarisation beyond it. The motion and its forces are only those within the cell. By the forces that set off that motion, the phonons' mean energy is 46 meV, and so the Huang–Rhys factor is 24. That makes the band 0.53 eV wide at half its height in the cold, and 0.63 eV at 300 K. The two states' parabolas cross 0.23 eV up, which is the classical barrier to capture without light. Any error in HSE06's gap passes into these energies. This capture is at the level (0/−1), 1.70 eV above the valence-band top and 2.12 eV below the conduction-band bottom. That isn't among the levels above, since the state at a charge of 0 misses being stable by 0.47 eV where it comes nearest. In that state, with one unpaired electron and 45% of the atoms' spin on one Sn, it has 4 O at 2.00 to 2.29 Å, where Bi had 4 O at 2.08 to 2.46 Å. Stiff modes rule the phonons' mean energy, so the Huang–Rhys factor is a lower bound. The electron is taken from its band's edge, though by this method it first traps itself in this crystal, by 0.82 eV, which would lower the zero-phonon line by as much. In our tests in GaN, this method's emission peaks were 0.15 to 0.9 eV too low.", "O₂ is taken as no richer than at 1000 K and 1 bar, and all else is at 0 K. With the Fermi level less than 0.81 eV above the valence-band top, or less than 0.30 eV below the conduction-band bottom, its energy is below zero, so it would form until it had pushed the Fermi level back.", "The remaining notes are on the crystal's structure and ground state.", "The ground state's band edges weren't searched for again with spin–orbit coupling, so its gap with that may be too wide.", "Without spin–orbit coupling, a wide gap in r²SCAN of an oxide of Bi is typically within about 10% of the measured edge of absorption."]}, "run_times": {"this_property": ["Our DFT code, r²SCAN single point (37 atoms, 25 k-points): 18 s on 16 vCPUs (AMD EPYC).", "Our DFT code, r²SCAN single point, 4 runs (74 atoms, 1 k-point): from 19 s to 2.7 min (spin-polarised) on 4 vCPUs (Intel Xeon), summing to 5.0 min.", "Our DFT code, HSE06 single point with band energies (37 atoms, 15 k-points, bands at 4 k-points): 6.4 min on 16 vCPUs (AMD EPYC).", "Our DFT code, r²SCAN single point with band energies (37 atoms, 36 k-points, bands at 4 k-points): 24 s on 16 vCPUs (AMD EPYC).", "Our DFT code, r²SCAN DFPT Γ-point phonons, permittivity and Born charges with their ground state (37 atoms, 25 k-points, further k-points of its own for the field's response): 4.8 min on 16 vCPUs (AMD EPYC).", "Our DFT code, r²SCAN DFPT Γ-point phonons with their ground state (37 atoms, 80 k-points): 26 min on 16 vCPUs (AMD EPYC).", "pydefect, finite-size charge corrections, 12 runs: 2 s each on 4 vCPUs (AMD EPYC), summing to 24 s.", "Its runs, timed or not, include those on the perfect crystal, and any on an element, but not those behind its hull of competing phases."]}}